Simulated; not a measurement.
{"property": "how strain changes a hop's barrier", "host": "β-Si3N4", "formula": "Si3N4", "defect": "an interstitial B", "symbol": "B_i", "method": "Plane-wave PAW DFT, in a supercell of 168 sites with one k-point away from Γ, Gaussian smearing of 0.01 eV and no symmetry, at 0 K and without vibrations, dispersion or spin–orbit coupling. The starts are the lowest form and the highest saddle of the lowest path for long-range travel that a search with elastic bands had found in r²SCAN, without strain and with an older build. r²SCAN relaxed the atoms to 0.005 eV/Å without strain, and to 0.01 at each strain of the series. The saddle, to twice those forces, came from a minimum-mode search that tested its curvature and order once but not its ends, and was mostly followed by relaxations across that mode and our own Newton steps along it. HSE06 and PBEsol each moved the atoms again, without strain. Each method has its own lattice and elastic constants, and its cutoff's middle is 570 eV in r²SCAN, 510 eV in HSE06 and 510 eV in PBEsol. Each relaxed cell was searched for lower electronic states. A strained one starts from the unstrained structure and magnetic order, so another form may come lower under strain. Dipoles come from the stress less the perfect supercell's, averaged over the defect's own symmetry. Charged formation energies have Kumagai and Oba's correction, with r²SCAN's static permittivity and its slope in the strain. Their dipoles take the band edge's own slope, in place of the program's estimated offset. A barrier is a plain difference of energies.", "known_error": "This kind missed its check against measurements. The main methods missed five measured migration volumes, all small, by 93% of their mean size on average. Only one was in a host with a gap, germanium, where r²SCAN has the right sign but over twice the size. No saddle's anisotropy was checked. A migration volume can depend on the supercell's size, mostly in oxides and Ge. In r²SCAN a larger supercell changed 13 of 77 migration volumes by over 10% and 0.5 Å³, with a median of 19% among those. Ten of them were among the 32 in oxides, and two among the five in Ge.", "definitions": "Strain and stress are positive in tension. The conventional cell's a lies along x and its b in the plane of x and y, and tensors are listed as xx, yy, zz, yz, xz and xy. The elastic dipole is minus the formation energy's slope in the strain, with the atoms' chemical potentials fixed. The relaxation volume is that energy's slope in the pressure, where 1 Å³ is 6.24 meV/GPa. It's the crystal's change of volume at a fixed number of sites. An atom's listed neighbours are only its nearest, and may leave out bonds that are over about a tenth longer. A charged defect's values depend on where its electrons go, and have the Fermi level tied to the valence band's top unless they name the conduction band. Where a strain splits either edge, dipoles and slopes take its mean. The barrier is the saddle's energy over the lowest form's, which needn't lie beside it, and leaves out the defect's formation. The migration dipole is the saddle's less the mean over the lowest form's orientations, and a positive migration volume means that pressure raises the barrier. Under biaxial strain the crystal is a film on the named plane with a free face, and under uniaxial stress a bar along the named direction with free sides, both by linear elasticity. Slopes are for the printed orientation under each equivalent plane or direction. The series takes at each sign the one that lowers the energy most, as if the defect could turn, and does so for the form and the saddle separately, so it gives the easiest copy of this hop, which needn't be enough for long-range travel. The barrier's slopes hold only while a strain splits the lowest form's orientations by less than kT.", "notes": ["Another form lay within 0.15 eV of the lowest, and could fall below it under strain.", "This charge needn't be the stable one at a given Fermi level.", "The series changes the barrier by more than the margin at which the search met another path's top. No such rival was strained, so at the larger strains this needn't be the barrier to travel.", "Without strain, one such path runs only along one line, or any equivalent one, and the search found none as low that spreads further."], "host_crystal": {"space_group": "P6_3/m", "a_b_c_Å": {"r²SCAN": [7.605, 7.605, 2.906], "HSE06": [7.598, 7.598, 2.903], "PBEsol": [7.624, 7.624, 2.91]}, "volume_per_atom_Å3": {"r²SCAN": 10.4, "HSE06": 10.36, "PBEsol": 10.46}, "bulk_modulus_GPa": {"r²SCAN": 254, "HSE06": 257, "PBEsol": 241}, "elastic_constants_in_r²SCAN_GPa": {"C11": 436, "C12": 197, "C13": 113, "C33": 569, "C44": 109, "C66": 120}, "band_gap_eV": {"r²SCAN": 4.99, "HSE06": 5.78, "PBEsol": 4.18}, "gap_under_pressure_meV_per_GPa": {"r²SCAN": 14.4, "HSE06": 13.8, "PBEsol": 13.3}}, "lowest_form": {"charge": -1, "net_spin_μB": 0, "structure_in_r²SCAN": {"point_group_within_0.1_Å": "1", "in_words": "One B has 1 N at 1.39 Å and 2 Si at 1.88 to 1.89 Å, and lies 0.39 Å from a site of N, which in the perfect crystal has 3 neighbours at a mean 1.74 Å. One N lies between the sites, with 1 B at 1.39 Å, 1 Si at 1.76 Å and 1 Si at 1.91 Å. The host's other largest moves are N by 0.54 Å and Si by 0.33 Å.", "nearest_atoms_Å": ["N -0.01 -0.60 -0.35", "B 0.01 0.60 0.35", "Si 1.08 0.10 -1.54", "Si 1.16 0.36 1.81", "Si -1.50 1.70 0.07", "Si 1.17 -2.05 0.06", "N 1.74 -1.48 -1.57"]}, "Bader_charges_and_volumes_in_r²SCAN": "B -0.61 e and 11.9 Å³; N -2.25 e and 16.2 Å³; the perfect host's N -2.41 e and 15.9 Å³; the perfect host's Si +3.22 e and 3.1 Å³", "elastic_dipole_eV": {"r²SCAN": [8.4, 12.5, 32.2, 3.0, 1.5, -8.1], "HSE06": [8.3, 12.3, 32.5, 3.1, 1.5, -8.0], "PBEsol": [7.0, 11.1, 29.3, 2.4, 1.4, -7.1]}, "relaxation_volume_Å3": {"r²SCAN": 10.8, "HSE06": 10.7, "PBEsol": 10.1}, "relaxation_volume_with_the_Fermi_level_at_the_conduction_band_Å3": {"r²SCAN": 8.5, "HSE06": 8.5, "PBEsol": 8.0}}, "saddle": {"charge": -1, "net_spin_μB": 0, "structure_in_r²SCAN": {"point_group_within_0.1_Å": "m", "in_words": "One B has 1 N at 1.37 Å and 2 Si at 1.83 to 1.84 Å, and lies 0.32 Å from a site of N, which in the perfect crystal has 3 neighbours at a mean 1.73 Å. One N lies between the sites, with 1 B at 1.37 Å, 1 Si at 1.64 Å and 1 Si at 1.91 Å. The host's other largest moves are N by 0.74 Å, Si by 0.49 Å and N by 0.38 Å.", "nearest_atoms_Å": ["N 0.68 0.05 -0.03", "B -0.68 -0.05 0.03", "Si 1.45 -1.40 -0.02", "Si -0.23 1.73 -0.01", "Si -2.22 -1.05 -0.01", "N 2.99 -0.64 -0.01", "N -1.79 2.60 -0.01"]}, "Bader_charges_and_volumes_in_r²SCAN": "B -0.58 e and 11.9 Å³; N -2.31 e and 13.6 Å³", "elastic_dipole_eV": {"r²SCAN": [37.6, 23.3, 11.1, 0.0, 0.0, -2.8], "HSE06": [37.0, 23.2, 11.1, 0.0, 0.0, -2.8], "PBEsol": [32.9, 20.0, 9.4, -0.1, -0.1, -2.6]}, "relaxation_volume_Å3": {"r²SCAN": 15.4, "HSE06": 15.1, "PBEsol": 14.1}, "relaxation_volume_with_the_Fermi_level_at_the_conduction_band_Å3": {"r²SCAN": 13.1, "HSE06": 12.9, "PBEsol": 11.9}}, "hop": {"largest_moves_between_its_ends": "B by (0.0, 0.0, -2.9) Å", "barrier_eV": {"r²SCAN": 0.86, "HSE06": 0.86, "PBEsol": 0.95}, "migration_dipole_eV": {"r²SCAN": [27.1, 12.8, -21.1, 0.0, 0.0, -2.8], "HSE06": [26.7, 13.0, -21.4, 0.0, 0.0, -2.8], "PBEsol": [23.8, 10.9, -19.9, -0.1, -0.1, -2.6]}, "migration_volume_Å3": {"r²SCAN": 4.6, "HSE06": 4.4, "PBEsol": 3.9}, "slopes_of_the_barrier": {"meV_per_%_of_biaxial_strain": {"(0 0 1)": {"r²SCAN": -483, "HSE06": -484, "PBEsol": -432}}, "meV_per_%_of_strain_under_uniaxial_stress": {"[1 0 0]": {"r²SCAN": -241, "HSE06": -237, "PBEsol": -215}, "[1 1 0]": {"r²SCAN": -55, "HSE06": -55, "PBEsol": -44}, "[0 1 0]": {"r²SCAN": -123, "HSE06": -126, "PBEsol": -108}}}, "classical_rates_with_an_assumed_prefactor_of_1e13_per_s": {"at_400_°C": {"log10_of_hops_per_s": {"r²SCAN": 6.5, "HSE06": 6.5, "PBEsol": 5.9}, "factor_at_1_GPa_of_pressure": {"r²SCAN": 0.61, "HSE06": 0.62, "PBEsol": 0.65}, "range_of_the_methods_in_decades": 0.6}, "at_1000_°C": {"log10_of_hops_per_s": {"r²SCAN": 9.6, "HSE06": 9.6, "PBEsol": 9.2}, "factor_at_1_GPa_of_pressure": {"r²SCAN": 0.77, "HSE06": 0.78, "PBEsol": 0.8}, "range_of_the_methods_in_decades": 0.3}}}, "agreement_of_the_methods": "Each of the defect's volumes and slopes has 3 methods. Of the 9 that aren't close to zero, they agree on every sign, and their range is a median 11% of the largest size.", "series_in_r²SCAN": {"hydrostatic_pressure": {"volume_change_%": [-1.5, 0.0, 1.5], "pressure_GPa": [3.93, 0.0, -3.69], "lowest_form": {"mean_distance_from_B_to_its_1_nearest_N_Å": [1.39, 1.391, 1.391]}, "saddle": {"mean_distance_from_B_to_its_1_nearest_N_Å": [1.373, 1.369, 1.366]}, "barrier_eV": [0.969, 0.864, 0.753]}, "biaxial_strain_on_(0 0 1)": {"strain_%": [-2.0, -1.0, 0.0, 1.0, 2.0], "stress_GPa": [-12.22, -6.0, 0.0, 5.76, 11.26], "volume_change_per_unit_strain": 1.6, "lowest_form": {"mean_distance_from_B_to_its_1_nearest_N_Å": [1.387, 1.389, 1.391, 1.393, 1.395]}, "saddle": {"mean_distance_from_B_to_its_1_nearest_N_Å": [1.392, 1.376, 1.369, 1.365, 1.363]}, "barrier_eV": [1.715, 1.324, 0.864, 0.364, null], "notes": ["Where the barrier is null for no other reason, the saddle's structure has come level with the lowest form or below it, so the hop has changed."]}, "uniaxial_stress_along_[1 0 0]_unless_another_is_named": {"strain_%": [-1.0, 0.0, 1.0], "stress_GPa": [-3.38, 0.0, 3.43], "volume_change_per_unit_strain": 0.46, "lowest_form": {"direction": ["[1 1 0]", null, "[0 1 0]"], "mean_distance_from_B_to_its_1_nearest_N_Å": [1.39, 1.391, 1.393]}, "saddle": {"direction": ["[1 1 0]", null, "[1 0 0]"], "mean_distance_from_B_to_its_1_nearest_N_Å": [1.37, 1.369, 1.371]}, "barrier_eV": [0.995, 0.864, 0.732]}}, "run_times": ["r²SCAN relaxation and search for lower states of the perfect supercell, in the DFT code (168 atoms): 95 s on 8 vCPUs (AMD EPYC).", "r²SCAN relaxation and search for lower states, in the DFT code (169 atoms): 111 s on 8 vCPUs (AMD EPYC).", "r²SCAN relaxations and searches for lower states under strain of the perfect supercell, in the DFT code, 5 runs (168 atoms): 158 to 314 s each on 8 vCPUs (AMD EPYC).", "r²SCAN relaxations and searches for lower states under strain, in the DFT code (169 atoms): 710 s on 8 vCPUs (AMD EPYC).", "r²SCAN saddle search and search for lower states, in the DFT code (169 atoms): 517 s on 8 vCPUs (AMD EPYC).", "r²SCAN saddle searches and searches for lower states under strain, in the DFT code (169 atoms): 1,565 s on 8 vCPUs (AMD EPYC).", "HSE06 relaxation and search for lower states of the perfect supercell, in the DFT code (168 atoms): 25 s on one H200.", "HSE06 relaxation and search for lower states, in the DFT code (169 atoms): 26 s on one H100.", "HSE06 saddle search and search for lower states, in the DFT code (169 atoms): 32 s on one H200.", "PBEsol relaxation and search for lower states of the perfect supercell, in the DFT code (168 atoms): 61 s on 8 vCPUs (AMD EPYC).", "PBEsol relaxation and search for lower states, in the DFT code (169 atoms): 52 s on 8 vCPUs (AMD EPYC).", "PBEsol saddle search and search for lower states, in the DFT code (169 atoms): 62 s on 8 vCPUs (AMD EPYC)."]}